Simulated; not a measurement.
{"formula": "MgInGaO4", "space_group": "Imma", "property": "Bader charges", "method": {"name": "r²SCAN, with Bader's analysis of the density", "program": "our DFT code", "known_error": "In our tests on over 100 crystals, our DFT code's and VASP's mean charges of an element differed by 0.01 e in the median, and by about 0.3 e at most, in perchlorates, where our DFT code's match a calculation with all the electrons."}, "notes": ["Sites are numbered by element in the order of the structure's list, and are given only where an element's atoms differ by 0.05 e or more.", "A Bader charge is not an oxidation state: in a salt it's usually smaller, and in an alloy it also counts how the atoms share the space.", "Our own script averages the atoms' charges, and gives any maximum of the density on a bond between two like atoms of a non-metal or metalloid to those atoms.", "The remaining notes are on the crystal's structure and ground state.", "The gap in r²SCAN is typically 20 to 30% too narrow, by our tests."], "values": {"mean_charges_e": {"Mg": 1.75, "In": 1.94, "Ga": 1.93, "O": -1.41}, "charges_of_unlike_sites_e": {"O1": -1.44, "O2": -1.38}, "mean_basin_volumes_Å3": {"Mg": 4.6, "In": 10.9, "Ga": 9.1, "O": 13.6}}, "structure": {"cell": {"a": 6.024, "b": 6.141, "c": 8.542}, "sites": [["Mg", "4c", 0.25, 0.25, 0.25], ["In", "4a", 0, 0, 0], ["Ga", "4e", 0, 0.25, 0.6297], ["O", "8h", 0, 0.0083, 0.2512], ["O", "8i", 0.2487, 0.25, 0.4946]], "relaxed_in": "r²SCAN", "starting_structure": "a calculated one from the Alexandria database"}, "ground_state": {"method": "r²SCAN", "program": "our DFT code", "energy_above_hull_meV_per_atom": 41, "magnetic_order": "none"}, "run_times": {"this_property": ["Our DFT code, r²SCAN single point with Bader charges (14 atoms, 6×6×6 k-mesh): 17 s on 4 vCPUs (AMD EPYC)."]}}